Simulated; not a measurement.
{"formula": "LiSrAl3N4", "space_group": "P-1", "property": "relaxed structure and ground state", "method": {"name": "SCAN", "program": "VASP 6.6.1", "in_general": "The crystal is relaxed with density functional theory in VASP, a plane-wave PAW code, using SCAN, a meta-GGA functional, with spin. DFT starts from a learned potential's guess (PET-MAD or PET-OMat) where that lies near the starting structure, and from the starting structure too where the guess goes far. A few collinear magnetic orders are tried wherever a moment survives, and the relaxation keeps the starting symmetry unless such an order lowers it. All this is at 0 K, for perfectly ordered crystals, without zero-point energy, spin–orbit coupling, a Hubbard U or long-range dispersion forces. VASP gives the energies, forces and stresses, and our own optimiser moves the atoms and the cell, with the stress corrected for the finite cutoff."}, "values": {"volume_Å3_per_atom": 11.4, "density_g_per_cm3": 3.75, "formation_energy_eV_per_atom": -1.396, "band_gap_eV": 3.43, "least_direct_gap_eV": 3.63, "magnetic_order": "none"}, "structure": {"cell": {"a": 5.825, "b": 7.457, "c": 9.895, "alpha": 83.64, "beta": 76.83, "gamma": 79.59}, "sites": [["Li", "2i", 0.0319, 0.1743, 0.388], ["Li", "2i", 0.29, 0.3203, 0.8551], ["Sr", "2i", 0.4765, 0.1156, 0.1283], ["Sr", "2i", 0.4967, 0.3659, 0.3726], ["Al", "2i", 0.0311, 0.9392, 0.1244], ["Al", "2i", 0.0523, 0.4543, 0.6231], ["Al", "2i", 0.0635, 0.7037, 0.8668], ["Al", "2i", 0.3218, 0.057, 0.6002], ["Al", "2i", 0.3253, 0.5596, 0.1019], ["Al", "2i", 0.3321, 0.7914, 0.3525], ["N", "2i", 0.1143, 0.4173, 0.2202], ["N", "2i", 0.1262, 0.145, 0.9957], ["N", "2i", 0.1508, 0.6324, 0.4717], ["N", "2i", 0.159, 0.9092, 0.7386], ["N", "2i", 0.302, 0.7909, 0.1674], ["N", "2i", 0.3309, 0.2953, 0.6439], ["N", "2i", 0.3373, 0.0227, 0.4118], ["N", "2i", 0.3488, 0.5687, 0.9075]], "relaxed_in": "SCAN", "starting_structure": "a calculated one from the Materials Project", "before_relaxation": {"space_group": "P-1", "cell": {"a": 5.885, "b": 7.531, "c": 9.998, "alpha": 83.58, "beta": 76.82, "gamma": 79.55}, "sites": [["Li", "2i", 0.0327, 0.1745, 0.3875], ["Li", "2i", 0.2906, 0.3201, 0.8559], ["Sr", "2i", 0.4762, 0.1165, 0.1283], ["Sr", "2i", 0.4975, 0.3653, 0.3737], ["Al", "2i", 0.0309, 0.9382, 0.1246], ["Al", "2i", 0.052, 0.4543, 0.6234], ["Al", "2i", 0.0642, 0.7037, 0.867], ["Al", "2i", 0.3211, 0.0572, 0.6], ["Al", "2i", 0.3244, 0.559, 0.1023], ["Al", "2i", 0.3319, 0.7915, 0.3521], ["N", "2i", 0.1137, 0.4163, 0.2202], ["N", "2i", 0.1263, 0.1449, 0.9961], ["N", "2i", 0.1512, 0.6319, 0.4711], ["N", "2i", 0.1591, 0.9097, 0.7389], ["N", "2i", 0.302, 0.7906, 0.1673], ["N", "2i", 0.3308, 0.2953, 0.644], ["N", "2i", 0.338, 0.0226, 0.4116], ["N", "2i", 0.3492, 0.5691, 0.9077]]}}, "notes_on_the_results": {"notes": ["Relaxed LiSrAl₃N₄: space group P-1, 36 atoms in the primitive cell, 11.40 Å³ per atom, 3.75 g/cm³", "Neighbours: Li1 and Li2 have 4 N (3 at 1.98 to 2.09 and 1 at 2.34 to 2.36 Å) [LiN₄, with angles of 88 to 122°]. Sr1 and Sr2 have 8 N at 2.63 to 2.98 Å [SrN₈ cube; more N from 3.53 Å]. Al1 and Al4 have 4 N at 1.85 to 1.96 Å and 2 Al at 2.61 to 2.63 Å [AlN₄, with angles of 94 to 119°]. Al2, Al3, Al5 and Al6 have 4 N at 1.87 to 1.96 Å and 1 Al at 2.62 to 2.63 Å [AlN₄, with angles of 93 to 119°]. N1 and N5 have 3 Al at 1.86 to 1.89 Å, 1 Li at 2.34 to 2.36 Å and 2 Sr at 2.75 to 2.98 Å. N2, N3, N4, N6, N7 and N8 have 3 Al at 1.85 to 1.96 Å, 1 Li at 1.98 to 2.09 Å and 2 Sr at 2.63 to 2.87 Å. The shortest Li–Al distance is 2.69 Å, Sr–Al 3.08 Å, Sr–Sr 3.16 Å, Li–Sr 3.21 Å and Li–Li 3.24 Å.", "Formation energy: −1.396 eV per atom, from bcc Li (space group Im-3m), fcc Sr (space group Fm-3m, ferromagnetic in SCAN, unlike the real metal), fcc Al (space group Fm-3m) and N₂ molecules.", "Magnetism: no moments survive from a start with parallel spins.", "Band gap (SCAN): 3.43 eV, indirect, from a point near k = (0.13, 0.33, 0.5) to the zone-boundary point k = (0.5, 0.5, 0.5). The least direct gap is 3.63 eV, at a point near k = (0.22, 0.39, 0.54). Here k is in the reciprocal axes of the conventional cell."]}, "run_times": {"this_calculation": ["The learned potential PET-MAD, first guess at the structure, which DFT may not use (36 atoms): 16 s on 4 vCPUs (AMD EPYC).", "VASP, SCAN single point, 2 runs (36 atoms): 4.7 min (18 k-points, spin-polarised, light settings) and 13 min (60 k-points) on 16 vCPUs.", "The learned potential PET-OMat, finite-difference Hessian to precondition DFT's relaxation (36 atoms): 20 s on 4 vCPUs (Intel Xeon).", "VASP, SCAN relaxation (36 atoms, 18 k-points, 3 steps): 11 min on 16 vCPUs (Intel Xeon).", "VASP, SCAN single point with band energies (36 atoms, 30 k-points, bands at 200 k-points): 37 min on 16 vCPUs (Intel Xeon).", "Together these used 18 vCPU-hours."]}}